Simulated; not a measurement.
{"formula": "SrYMgIn", "space_group": "P4mm", "property": "optical response and colour of a metal", "method": {"name": "r²SCAN", "program": "dft", "known_error": "In our tests on 21 metals, its reflectance near 633 nm missed the measured one by 4 percentage points in the median, but by 19 to 28 in copper, TiN and AuAl₂, and in an earlier test by 38 in VN."}, "notes": ["The spectrum is that of independent particles, without local fields or spin–orbit coupling. The free electrons' damping isn't calculated, but taken as 0.1 eV. The transitions between bands are smeared by 0.1 eV, and their lifetimes, which would smooth peaks and dips, are left out.", "A reflectance is a flat surface's at normal incidence, and the colour is that of its mirror reflection in daylight. They and ε are means over polarisations. The film is free-standing and has that mean ε, and the sunlight is AM1.5G. The sphere is far smaller than the wavelength, and a value for a range is a mean over photon energy.", "These are the figures of the magnetic order that is given, and can change much with that order. The plasma energy and colour can be far off if the moments are false.", "The lowest plasmon is taken as the first energy at which ε₁ rises through zero with an ε₂ under 2, or under 5 if that zero is sharp. The strongest peak of energy loss can lie far higher. Over 8 eV ε₁ often grazes zero, so the plasmon can be many eV wide, and another zero could have counted. Its energy hasn't been tested against measurement."], "caution": "The crystal's structure or ground state is in some doubt; see the notes after the results.", "values": {"unscreened_plasma_energy_of_free_electrons_eV": 3.32, "least_unscreened_plasma_energy_over_polarisations_eV": 2.0, "polarisation_of_plasmon_and_onset": "across c", "lowest_plasmon_eV": 10.93, "interband_onset_eV": null, "reflectance_percent": {"450 nm": 54, "550 nm": 55, "633 nm": 58, "650 nm": 58}, "permittivity_at_633_nm": {"ε1": -5.5, "ε2": 16}, "interband_ε2": {"0.5 eV": 33, "0.75 eV": 35, "1 eV": 36, "1.25 eV": 25, "1.5 eV": 22, "2 eV": 15, "3 eV": 8.1, "5 eV": 3.6}, "plasmonic_quality_−ε1/ε2_at_633_nm": 0.34, "colour_CIELAB": {"L*": 79, "a*": 1, "b*": 1, "C*": 1}, "sunlight_absorbed_by_an_opaque_piece_percent": 42, "daylight_through_a_10_nm_film_percent": 30, "width_of_hyperbolic_range_eV": 0.0, "absorption_of_a_small_sphere_in_water_um2_per_um3": {"400 to 700 nm": 23, "700 to 1350 nm": 6.0}, "mean_interband_ε2_from_800_to_2500_nm": 30}, "structure": {"cell": {"a": 3.939, "c": 7.895}, "sites": [["Sr", "1a", 0, 0, 0], ["Y", "1a", 0, 0, 0.4885], ["Mg", "1b", 0.5, 0.5, 0.7093], ["In", "1b", 0.5, 0.5, 0.2755]], "relaxed_in": "r²SCAN", "starting_structure": "a calculated one from the Alexandria database"}, "ground_state": {"method": "r²SCAN", "program": "dft", "energy_above_hull_meV_per_atom": 58, "magnetic_order": "ferromagnetic", "kind_of_order_is_decided_in_this_method": false}, "notes_on_the_results": {"notes": ["The free electrons' plasma energy is 3.32 eV (3.8 across c and 2.0 along c). The plasmon is given for light polarised across c, where the crystal conducts best. With the transitions between bands, the lowest plasmon lies at 10.93 eV, where that polarisation's ε₁ rises through zero and ε₂, with the free electrons' part, is 0.21.", "Up to 8 eV, the mean ε₂ of the transitions between bands has a local peak of 39 at 0.9 eV. For light polarised across c, the ε₂ of the transitions between bands is already over 1 at 0.3 eV, the lowest energy that is looked at, so no onset is given. A clear window, in which it stays under 1 just above the plasmon, is looked for only where the plasmon lies under 5 eV.", "At 633 nm, depending on the polarisation, it reflects 57% across c and 60% along c, a contrast of 3 points.", "The absorption of a small sphere of it in water has no strong, clear peak between 0.5 and 5 eV, but rises to 110 μm² per μm³ by 5 eV. The sphere's plasmon needs ε₁ near −3.5 and a small ε₂.", "From 0.3 eV, the lowest energy that is looked at, to 0.96 eV, ε₁ is negative for one polarisation and positive for another. But to count as hyperbolic it has to be larger in size than ε₂ in both, and no such range is 0.05 eV wide. Within that stretch it comes nearest at 0.36 eV, where ε is −70 + 76i across c and 23 + 25i along c.", "The remaining notes are on the crystal's structure and ground state.", "DFT often gives a metal weak moments that the real one lacks, so this one's may not be real."]}, "run_times": {"this_property": ["r²SCAN single point with independent-particle optics (4 atoms, 1,728 k-points, 67 bands, k·p interpolation between the k-points, spin-polarised): 2.8 min on 4 vCPUs (AMD EPYC)."]}}